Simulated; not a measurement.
{"formula": "Li2CaNpCl8", "space_group": "P-1", "property": "effective masses", "method": {"name": "r²SCAN+rVV10 without spin–orbit coupling or phonons, as the bare bands' conductivity masses, averaged over each edge's carriers at 300 K", "program": "The DFT code and BoltzTraP2 26.3.1"}, "notes": ["A carrier's mass is the harmonic mean over directions.", "The distance to the next band is the least at one k-point, among the states within 0.1 eV of the edge.", "A density-of-states mass is that of one band with both spins which would hold as many carriers.", "The moments are held in their order, which a real crystal may have lost at 300 K. Another order, even of nearly the same energy, can halve or double a heavy mass.", "Values are capped at 50 mₑ. A heavier mass is only rough, and the interpolation's noise can make it far too light.", "In reality an actinide's 5f bands are much changed by spin–orbit coupling and by correlation, which are left out, so the figures for any edge that is made of them are only a rough guide.", "Coordinates of k are in the reciprocal axes of the conventional cell.", "The remaining notes are on the crystal's structure and ground state.", "A partly filled 5f shell has several states in r²SCAN, and a calculation can end in one that is up to 0.1 eV per atom above the lowest, with another gap and another ranking of the magnetic orders.", "The ground state's moments on neptunium are the spins alone, without the orbital moments that spin–orbit coupling brings. The real moments on neptunium, and their order, may be quite different, or they may vanish.", "r²SCAN puts the filled 5f levels of neptunium too high and the empty ones too low, so the real gap may be much wider than r²SCAN's, as it was by 1.5 to 2 eV in our tests of three dioxides.", "r²SCAN+rVV10 can choose the wrong magnetic order, or give one to a crystal that really has none."], "caution": "Some of these results are doubtful; see the notes after them.", "values": {"electron_mass_mₑ": 14, "electron_masses_by_direction_mₑ": {"at 2° from c": 5.2, "at 11° from [110]": "over 50", "at 14° from [1−10]": "over 50"}, "electron_density_of_states_mass_mₑ": 10, "effective_density_of_conduction_states_at_300_K_per_cm3": 8.1e+20, "conduction_bottom_at": "zone-boundary point k = (0.5, 0, −0.5)", "distance_to_the_next_conduction_band_of_its_spin_eV": 0.03, "distance_to_the_conduction_bottom_of_the_other_spin_eV": 0.56, "hole_mass_mₑ": 28, "hole_masses_by_direction_mₑ": {"at 12° from b": 16, "at 14° from the normal to the ab plane": 34, "at 7° from the normal to the bc plane": "over 50"}, "hole_density_of_states_mass_mₑ": 9.0, "effective_density_of_valence_states_at_300_K_per_cm3": 6.8e+20, "valence_top_at": "zone-boundary point k = (0, 0.5, 0)", "distance_to_the_next_valence_band_of_its_spin_eV": 0.04, "distance_to_the_valence_top_of_the_other_spin_eV": 0.7}, "structure": {"cell": {"a": 6.359, "b": 6.454, "c": 8.161, "alpha": 73.28, "beta": 89.79, "gamma": 78.34}, "sites": [["Li", "2i", 0.4542, 0.3597, 0.1749], ["Ca", "1a", 0, 0, 0], ["Np", "1b", 0, 0, 0.5], ["Cl", "2i", 0.1169, 0.2314, 0.6838], ["Cl", "2i", 0.106, 0.2527, 0.2025], ["Cl", "2i", 0.3784, 0.7509, 0.5466], ["Cl", "2i", 0.3926, 0.7417, 0.0572]], "relaxed_in": "r²SCAN+rVV10", "starting_structure": "a calculated one from the Alexandria database"}, "ground_state": {"method": "r²SCAN+rVV10", "program": "dft", "energy_above_hull_meV_per_atom": 38, "magnetic_order": "ferromagnetic", "kind_of_order_is_decided_in_this_method": false}, "notes_on_the_results": {"notes": ["Electrons, whose edge lies at the zone-boundary point k = (0.5, 0, −0.5): 5.18 mₑ at 2° from c, 120 at 11° from [110] and 130 at 14° from [1−10], with a harmonic mean of 14.4. Their density-of-states mass, that of one band with both spins which would hold as many carriers as all their valleys do, is 10.1 mₑ. At the edge's own wavevector, the next band of its spin lies 0.11 eV higher. Among the states within 0.1 eV of the edge, that vertical distance falls to about 0.03 eV. The other spin's edge lies about 0.56 eV higher.", "Holes, whose edge lies at the zone-boundary point k = (0, 0.5, 0): 16.2 mₑ at 12° from b, 34.2 at 14° from the normal to the ab plane and 64 at 7° from the normal to the bc plane, with a harmonic mean of 28.1. Their density-of-states mass, that of one band with both spins which would hold as many carriers as all their valleys do, is 9.05 mₑ. At the edge's own wavevector, the next band of its spin lies 0.13 eV lower. Among the states within 0.1 eV of the edge, that vertical distance falls to about 0.04 eV. The other spin's edge lies about 0.70 eV lower.", "The gap of these bands, 1.71 eV, is well under HSE06's, 3.51, so their edges may be other states than the real ones, or have other shapes.", "The remaining notes are on the crystal's structure and ground state.", "The magnetic order is undecided, since the lowest states are too close to rank with confidence.", "The magnetic order is in doubt, since the runs that ranked the orders may have filled the orbitals differently."], "on_the_method": {"known_error": "We have no test on magnets or on bands as narrow as its electrons' and holes', whose masses depend strongly on the functional, and whose real carriers often hop as small polarons."}}, "run_times": {"this_property": ["r²SCAN+rVV10 single point with band energies, 4 runs (12 atoms, 140 k-points, spin-polarised): from 2.6 min to 8.2 min (both of those: bands at 320 k-points) on 16 vCPUs, summing to 23 min.", "BoltzTraP2, band interpolation and Boltzmann transport (12 atoms, 7 bands, 367 irreducible k-points): 4 s on 4 vCPUs (AMD EPYC).", "Together these used 6.0 vCPU-hours."]}}